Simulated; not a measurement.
{"formula": "Y4CAs", "space_group": "C2/c", "property": "relaxed structure and formation energy", "method": {"name": "r²SCAN+rVV10", "program": "dft", "known_error": "On compounds with a large volume per atom in our tests, it missed measured formation enthalpies by 0.06 eV per atom and volumes by 1.7% on average. Its competing phases and elements may have used any of our builds. Put on one zero, their energies agreed within 0.13 meV per atom in nine of ten, but about one magnetic run in fifty ended in another state."}, "notes": ["In our tests the cohesive energies of 22 transition metals missed by 0.4 eV per atom on average, and a compound carries its elements' errors in proportion.", "The states at the Fermi level are averaged over about 0.1 eV.", "A label such as Y1 counts that element's sites, in the structure's order.", "Our list of phases has no other structure of this formula, so none was compared."], "structure": {"cell": {"a": 7.805, "b": 14.624, "c": 6.473, "beta": 124.37}, "sites": [["Y", "8f", 0.1926, 0.1904, 0.2167], ["Y", "8f", 0.2229, 0.0549, 0.7154], ["C", "4e", 0, 0.0635, 0.25], ["As", "4e", 0, 0.5823, 0.25]], "relaxed_in": "r²SCAN+rVV10", "before_relaxation": {"source": "a calculated one from the Alexandria database", "space_group": "C2/c", "cell": {"a": 7.83, "b": 14.822, "c": 6.484, "beta": 124.05}, "sites": [["Y", "8f", 0.1953, 0.1878, 0.2176], ["Y", "8f", 0.2209, 0.0554, 0.7157], ["C", "4e", 0, 0.0647, 0.25], ["As", "4e", 0, 0.5792, 0.25]]}}, "values": {"formation_energy_eV_per_atom": -0.732, "energy_above_hull_meV_per_atom": 92, "cohesive_energy_eV_per_atom": 5.42, "band_gap_eV": 0.0, "states_at_fermi_level_per_eV_per_atom": 0.46, "unenhanced_sommerfeld_coefficient_mJ_per_K2_per_mol_of_atoms": 1.08, "density_g_per_cm3": 4.82, "volume_Å3_per_atom": 25.41, "magnetic_order": "antiferromagnetic", "kind_of_order_is_decided_in_this_method": true, "net_moment_μB_per_formula_unit": 0.0, "dimensions_of_bonding": 3, "is_polar": false, "nearest_neighbours_Å": {"Y–C": 2.47, "Y–As": 2.78}, "neighbours": {"Y1": "1 C at 2.47 Å, 1 As at 2.78 Å (C–Y–As 96°) and 10 Y at 3.27 to 3.92 Å", "Y2": "2 C at 2.49 and 2.55 Å (95° apart), 2 As at 2.87 and 2.89 Å and 8 Y at 3.39 to 3.76 Å", "C": "6 Y (2 at 2.47, 2 at 2.49 and 2 at 2.55 Å) [CY₆ octahedron, angles 83 to 96°]", "As": "6 Y (2 at 2.78, 2 at 2.87 and 2 at 2.89 Å) [AsY₆ octahedron, angles 78 to 111°]"}, "lowest_mixture_of_other_formulas": [{"formula": "Y2C", "space_group": "R-3m", "share_of_atoms": 0.5, "formation_energy_eV_per_atom": -0.428, "structure_is_from": "the Materials Project"}, {"formula": "YAs", "space_group": "Fm-3m", "share_of_atoms": 0.333, "formation_energy_eV_per_atom": -1.831, "structure_is_from": "the Materials Project"}, {"formula": "Y", "share_of_atoms": 0.167}], "energy_above_that_mixture_meV_per_atom": 92}, "notes_on_the_results": {"notes": ["DFT reaches this structure both by itself and after a learned potential has taken the relaxation's first steps. No distortion of lower symmetry was looked for, except any that an order of spins or orbitals brings, so the crystal may be unstable against one.", "The hull is built from a list of measured and predicted phases of these elements, in the same method. Most of those were relaxed by a learned potential and then loosely by DFT, which in a few left the potential's cell as it was. Unlike the crystal, the competing phases and elements weren't searched for opposed orders of spins that no one atom holds, which could lower some of them.", "Through its 1 C and 1 As, Y1 shares an edge with 1 Y, and corners with 8 Y (Y–C/As–Y 83 to 174°). Through its 2 C and 2 As, Y2 shares edges with 5 Y, and corners with 10 Y (Y–C/As–Y 87 to 174°).", "The formation energy is relative to hcp Y (ferromagnetic in r²SCAN+rVV10, unlike the real metal; the moments lower that metal by about 40 meV per Y atom), graphite and grey As.", "Each spin is spread over several atoms or lies between them. The spin density's absolute value adds up to 1.18 μB per formula unit, and the moments within atomic spheres, without their signs, to 0.16. The state that counts as parallel spins has a net moment of 0.86 μB per formula unit, though part of that state's own spin density is opposed, so that its absolute value adds up to 1.26. DFT often gives a metal weak moments that the real one lacks, so this one's may not be real."]}, "run_times": {"relaxation_and_ground_state": ["The learned potential PET-MAD, first guess at the structure, which DFT may not use (12 atoms): 13 s on 4 vCPUs (AMD EPYC).", "r²SCAN+rVV10 single point, 2 runs (12 atoms, 36 k-points, spin-polarised): 39 to 41 s each on 4 vCPUs (Intel Xeon).", "r²SCAN+rVV10 single point, 11 runs: from 6 s (12 atoms, 120 k-points, light settings) to 87 s (24 atoms, 64 k-points, spin-polarised, light settings) on 16 vCPUs, summing to 5.4 min.", "r²SCAN+rVV10 relaxation, 3 runs (12 atoms): from 14 s (128 k-points, 5 steps) to 40 s (150 k-points, spin-polarised, 7 steps) on 16 vCPUs (AMD EPYC), summing to 78 s.", "r²SCAN+rVV10 single point, 16 runs (spin-polarised, light settings): from 31 s (12 atoms, 48 k-points) to 4.5 min (24 atoms, 24 k-points) on 4 vCPUs (Intel Xeon), summing to 27 min.", "r²SCAN+rVV10 single point, 9 runs (24 atoms, spin-polarised): from 2.5 min (160 k-points) to 15 min (400 k-points) on 16 vCPUs (Intel Xeon), summing to 62 min.", "r²SCAN+rVV10 relaxation (24 atoms, 72 k-points, spin-polarised, 5 steps): 3.3 min on 16 vCPUs (Intel Xeon).", "r²SCAN+rVV10 single point with band energies (24 atoms, 180 k-points, bands at 226 k-points, spin-polarised): 6.7 min on 16 vCPUs (Intel Xeon).", "Together these used 23 vCPU-hours."]}}